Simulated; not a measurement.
{"formula": "Ni2Cu3Ga", "space_group": "Cmcm", "property": "Bader charges", "method": {"name": "r²SCAN, with Bader's analysis of the density", "program": "our DFT code", "known_error": "In our tests on over 100 crystals, our DFT code's and VASP's mean charges of an element differed by 0.01 e in the median, and by about 0.3 e at most, in perchlorates, where our DFT code's match a calculation with all the electrons."}, "notes": ["Sites are numbered by element in the order of the structure's list, and are given only where an element's atoms differ by 0.05 e or more.", "A Bader charge is not an oxidation state: in a salt it's usually smaller, and in an alloy it also counts how the atoms share the space.", "Our own script averages the atoms' charges, and gives any maximum of the density on a bond between two like atoms of a non-metal or metalloid to those atoms.", "Electrons between the atoms, as in an electride, count as an atom's unless the density has a maximum there."], "structure": {"cell": {"a": 2.628, "b": 12.796, "c": 8.155}, "sites": [["Ni", "4a", 0, 0, 0], ["Ni", "4c", 0, 0.2092, 0.25], ["Cu", "4c", 0, 0.8751, 0.25], ["Cu", "8f", 0, 0.3316, 0.0012], ["Ga", "4c", 0, 0.5459, 0.25]], "relaxed_in": "r²SCAN", "starting_structure": "a calculated one from the Alexandria database"}, "values": {"mean_charges_e": {"Ni": -0.16, "Cu": 0.01, "Ga": 0.3}, "charges_of_unlike_sites_e": {"Ni1": -0.19, "Ni2": -0.14}, "mean_basin_volumes_Å3": {"Ni": 11.6, "Cu": 11.2, "Ga": 11.8}}, "ground_state": {"method": "r²SCAN", "program": "our DFT code", "energy_above_hull_meV_per_atom": 70, "magnetic_order": "none"}, "run_times": {"this_property": ["Our DFT code, r²SCAN single point with Bader charges (12 atoms, 640 k-points): 2.1 min on 4 vCPUs (Intel Xeon)."]}}